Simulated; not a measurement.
{"formula": "C12H8Br2N4Ni", "space_group": "Pnnm", "property": "relaxed structure and formation energy", "method": {"name": "r²SCAN+rVV10", "program": "dft", "known_error": "On molecular and organic crystals with hydrogen in our tests, none with a Hubbard U, it put 14 formation energies 0.1 eV per atom below their measured enthalpies, and made volumes 5% too small, on average. Its competing phases and elements may have used any of our builds. Put on one zero, their energies agreed within 0.13 meV per atom in nine of ten, but about one magnetic run in fifty ended in another state."}, "notes": ["The hull is built from a list of measured and predicted phases of these elements, in the same method. Most of those were relaxed by a learned potential and then loosely by DFT, which in a few left the potential's cell as it was.", "In our tests the cohesive energies of 22 transition metals missed by 0.4 eV per atom on average, and a compound carries its elements' errors in proportion.", "The formation energy leaves out zero-point energy, which matters with so much hydrogen.", "An organic compound can lie far above the hull and still keep, since its bonds change only over high barriers.", "The groups are judged by their atoms' distances, and leave out bonds to metals.", "A label such as C1 counts that element's sites, in the structure's order.", "Our list of phases has no other structure of this formula, so none was compared.", "Without a U, the gap in r²SCAN+rVV10 of a compound with moments on an open d shell can be several times too narrow.", "r²SCAN+rVV10 can choose the wrong magnetic order, or give one to a crystal that really has none."], "caution": "Some of these results are doubtful; see the notes after them.", "structure": {"cell": {"a": 7.133, "b": 26.516, "c": 3.688}, "sites": [["Ni", "2a", 0, 0, 0], ["C", "4g", 0.0534, 0.1122, 0], ["C", "4g", 0.1429, 0.1584, 0], ["C", "4g", 0.3386, 0.1588, 0], ["C", "4g", 0.3323, 0.0688, 0], ["C", "4g", 0.4347, 0.113, 0], ["C", "4g", 0.4417, 0.2048, 0], ["N", "4g", 0.1446, 0.068, 0], ["N", "4g", 0.4682, 0.7589, 0], ["H", "4g", 0.0978, 0.8902, 0], ["H", "4g", 0.0638, 0.1931, 0], ["H", "4g", 0.4024, 0.0327, 0], ["H", "4g", 0.4139, 0.8887, 0], ["Br", "4g", 0.2823, 0.4665, 0]], "relaxed_in": "r²SCAN+rVV10", "before_relaxation": {"source": "a measured one from the Crystallography Open Database", "space_group": "Pnnm", "cell": {"a": 7.294, "b": 26.698, "c": 3.736}, "sites": [["Ni", "2a", 0, 0, 0], ["C", "4g", 0.063, 0.1121, 0], ["C", "4g", 0.1472, 0.1564, 0], ["C", "4g", 0.338, 0.1577, 0], ["C", "4g", 0.343, 0.0671, 0], ["C", "4g", 0.4357, 0.1124, 0], ["C", "4g", 0.4399, 0.2043, 0], ["N", "4g", 0.1576, 0.0686, 0], ["N", "4g", 0.4761, 0.7599, 0], ["H", "4g", 0.0695, 0.8883, 0], ["H", "4g", 0.0711, 0.1871, 0], ["H", "4g", 0.4149, 0.0344, 0], ["H", "4g", 0.4301, 0.8873, 0], ["Br", "4g", 0.2879, 0.4662, 0]]}}, "values": {"formation_energy_eV_per_atom": 0.012, "energy_above_hull_meV_per_atom": 283, "cohesive_energy_eV_per_atom": 5.11, "band_gap_eV": 1.77, "gap_is_direct": false, "least_direct_gap_eV": 2.12, "density_g_per_cm3": 2.03, "volume_Å3_per_atom": 12.92, "magnetic_order": "ferromagnetic", "kind_of_order_is_decided_in_this_method": false, "net_moment_μB_per_formula_unit": 2.0, "covalent_groups_of_non_metals_per_formula_unit": {"C6H4N2": 2}, "dimensions_of_bonding": 1, "is_polar": false, "nearest_neighbours_Å": {"C–H": 1.08, "C–N": 1.16, "C–C": 1.38, "Ni–N": 2.08, "Ni–Br": 2.57}, "neighbours": {"Ni": "2 N at 2.08 Å (180° apart) and 4 Br at 2.57 Å [NiN₂Br₄ octahedron]", "C1 and C4": "1 H at 1.08 Å, 1 N at 1.34 Å and 1 C at 1.38 Å (N–C–C 123°)", "C2 and C5": "1 H at 1.08 Å and 2 C at 1.38 to 1.40 Å (C–C–C 118 to 119°)", "C3": "3 C (1 at 1.39, 1 at 1.40 and 1 at 1.43 Å)", "C6": "1 N at 1.16 Å and 1 C at 1.43 Å (N–C–C 177°)", "N1": "2 C at 1.34 Å (118° apart) and 1 Ni at 2.08 Å", "N2": "1 C at 1.16 Å", "H1, H2, H3 and H4": "1 C at 1.08 Å", "Br": "2 Ni at 2.57 Å (92° apart)"}, "shortest_distances_of_other_pairs_Å": {"Ni–Ni": 3.69}, "lowest_mixture_of_other_formulas": [{"formula": "Ni(NH3)2Br2", "space_group": "C2/m", "share_of_atoms": 0.407, "formation_energy_eV_per_atom": -0.561, "structure_is_from": "the Materials Project"}, {"formula": "C", "share_of_atoms": 0.407}, {"formula": "C3H6N6", "space_group": "P2_1/c", "share_of_atoms": 0.185, "formation_energy_eV_per_atom": -0.23}], "energy_above_that_mixture_meV_per_atom": 283}, "measured": ["Measured at 298 K: a = 7.294 Å, b = 26.698 Å and c = 3.736 Å (Zhao et al., CrystEngComm, 2017; COD 7227894). The relaxed volume is 4.1% smaller. In the measured cell, the relaxed fractional coordinates put every atom but H within 0.10 Å of its measured place, and every H within 0.22 Å. A measured place of H is often rough, above all where it was found with X-rays, which hardly see H and put it too near the atom that it is bonded to."], "notes_on_the_results": {"notes": ["DFT reaches this structure both by itself and after a learned potential has taken the relaxation's first steps. No distortion of lower symmetry was looked for, except any that an order of spins or orbitals brings, so the crystal may be unstable against one.", "Another state ties with parallel spins, which are shown by convention.", "Through its 2 N and 4 Br, Ni shares edges with 2 Ni. That count leaves out C.", "The strongest bonds, judged by their lengths, form chains, and the shortest contact between those is H–H at 2.22 Å. Between atoms other than H it is C–N at 3.34 Å.", "The formation energy is relative to ferromagnetic fcc Ni, graphite, N₂ molecules, H₂ molecules and solid Br₂.", "The magnetic order is undecided, since the lowest states are too close to rank with confidence.", "The band gap is indirect, from the zone-boundary point k = (0.5, 0.5, 0) to the zone-boundary point k = (0.5, 0, 0.5). Both edges of the gap belong to the majority spin. The least direct gap within one spin lies at the zone-boundary point k = (0, 0, 0.5). Here k is in the reciprocal axes of the conventional cell."]}, "run_times": {"relaxation_and_ground_state": ["The learned potential PET-OMat, first guess at the structure, which DFT may not use (54 atoms): 17 s on 4 vCPUs (Intel Xeon).", "r²SCAN+rVV10 single point, 12 runs: from 6 s (54 atoms, 18 k-points, light settings) to 41 s (108 atoms, 18 k-points, spin-polarised, light settings) on 16 vCPUs (AMD EPYC), summing to 3.2 min.", "r²SCAN+rVV10 relaxation, 6 runs (spin-polarised): from 23 s (54 atoms, 18 k-points, 2 steps) to 89 s (108 atoms, 28 k-points, 2 steps) on 16 vCPUs (AMD EPYC), summing to 4.2 min.", "r²SCAN+rVV10 single point with band energies, 2 runs (54 atoms, 56 k-points, spin-polarised): 39 s (bands at 26 k-points) and 47 s (bands at 45 k-points) on 16 vCPUs (AMD EPYC).", "Together these used 2.4 vCPU-hours."]}}